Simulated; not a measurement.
{"formula": "Sr3Ga3SbSi2O14", "space_group": "P321", "property": "point defect", "of": {"defect": "interstitial H"}, "method": {"name": "r²SCAN supercell at one k-point, searched from several starting structures in PBEsol, corrected for its size, and set against HSE06's band edges", "program": "VASP 6.6.1, with our DFT code for the band edges and the permittivity, and pydefect 0.10.1 for the correction"}, "notes": ["Charges from +1 to −1 were calculated, in a supercell of 69 atoms whose images lie 9.7 Å apart. There, at one mean-value k-point, away from Γ, VASP relaxed eleven defect structures with PBEsol, and then, with r²SCAN, the best at each charge that the defect held. A relaxation stops, often at its first step in the second functional, once it is predicted to gain under 4 meV more in the first or 8 meV in the second, and that gain is counted. One that runs out of steps may have up to 50 meV left. The size correction (after Kumagai and Oba) uses a static permittivity of 10.7 to 16.2 by axis.", "Only its likeliest places were calculated, so a lower one may have been missed. Only the nearest neighbours are listed, so longer bonds may be left out. HSE06 often makes so wide a gap too narrow, by a few tenths of an eV or, in the widest, by over 2 eV, so levels may lie further from one edge or both than is given, and one just inside the true gap may be missed. The edges' error also passes into the formation energies of charged states, and of those with a shallow or localised carrier.", "The remaining notes are on the crystal's structure and ground state.", "The gap in r²SCAN is typically 20 to 30% too narrow, by our tests."], "caution": "Some of these results are doubtful; see the notes after them.", "structure": {"cell": {"a": 8.286, "c": 5.091}, "sites": [["Sr", "3e", 0.4324, 0, 0], ["Ga", "3f", 0.7493, 0, 0.5], ["Sb", "1a", 0, 0, 0], ["Si", "2d", "1/3", "2/3", 0.4674], ["O", "2d", "1/3", "2/3", 0.7812], ["O", "6g", 0.094, 0.2223, 0.7711], ["O", "6g", 0.1681, 0.6952, 0.3348]], "relaxed_in": "r²SCAN", "starting_structure": "a calculated one from the Materials Cloud three-dimensional crystals database, as copied in the data set Massive Atomic Diversity"}, "values": {"host_band_gap_eV": 5.51, "stable_charges": null, "transition_levels": [{"charges": "+1/0", "above_valence_band_eV": null, "below_conduction_band_eV": null}, {"charges": "0/-1", "above_valence_band_eV": null, "below_conduction_band_eV": null}], "formation_energy_with_fermi_level_at_valence_band_top_eV": {"+1": -2.31, "0": null, "-1": 6.63}, "formation_energy_with_fermi_level_in_mid_gap_eV": 0.44, "growth_for_these_energies": {"favours_the_defect": "most", "chemical_potentials_from_elements_at_0_K_eV": {"H": -0.71}, "in_equilibrium_with": ["H₂ gas at 1000 K and 1 bar"]}, "unpaired_electrons": {"+1": 0, "0": 1, "-1": 0}}, "ground_state": {"method": "r²SCAN", "program": "our DFT code", "energy_above_hull_meV_per_atom": 0, "magnetic_order": "none"}, "notes_on_the_results": {"notes": ["Aligned by the mean electrostatic potential, HSE06's valence-band top lies 0.83 eV below r²SCAN's, and its conduction-band bottom 0.33 eV above r²SCAN's, whose gap is 4.35 eV with the supercell's settings. These values leave out spin–orbit coupling, which hardly changes the ground state's gap. Unless it is said below, a deep level stays put while those edges move, so its depth changes by that edge's shift.", "At a charge of +1, it has 1 O at 1.03 Å. At a charge of −1, it has 1 Ga at 1.72 Å and 2 Sr at 2.50 Å. At a charge of 0 the defect has the localised electron. 33% of its orbital is on one Sb, with 53% in all on five O nearby. The Sb's 6 bonds to O, of 1.97 to 2.03 Å, lengthen by between 0.01 and 0.46 Å. Another bond of 1.59 Å, between one H and one O, shortens by 0.54 Å.", "The following capture's numbers are only for information, and aren't settled, since the energy of one of its two charges isn't. At a charge of 0 the defect can capture a hole from the valence-band top, which frees 4.42 eV. The atoms then move, by 3.9 amu^½ Å in mass-weighted distance, and give 1.87 eV to phonons, so the emission peaks at 2.55 eV. Of that relaxation, 0.40 eV is the correction for the cell's size, mostly for the ions' polarisation beyond it. The motion and its forces are only those within the cell. By the forces that set off that motion, the phonons' mean energy is 59 meV, and so the Huang–Rhys factor is 32. That makes the band 0.78 eV wide at half its height in the cold, and 0.87 eV at 300 K. The two states' parabolas cross 0.87 eV up, which is the classical barrier to capture without light. Any error in HSE06's gap passes into these energies.", "At a charge of 0 the electron is loosely trapped. In our tests such ones came out up to 1.1 eV deeper than in HSE06, so that charge's energy and levels aren't settled.", "These numbers aren't settled, and are only for information. The charges that came out stable are +1, 0 and −1. With the Fermi level at the valence-band top, the formation energy came out at 2.10 eV at a charge of 0. A localised carrier's energy is from an orbital of the distorted cell without it, and moves with its band edge from r²SCAN to HSE06. Counted from the valence-band top, the runs put the level (+1/0) at 4.42 eV and the level (0/−1) at 4.52 eV.", "H₂ is taken as no richer than at 1000 K and 1 bar, and all else is at 0 K. Steam and hydrogen's other gaseous compounds are counted only as solids at 0 K, so in a crystal that hydrogen reduces easily the true formation energy is higher. With the Fermi level less than 2.31 eV above the valence-band top its energy is below zero, so it would form until it had pushed the Fermi level back."], "on_the_method": {"known_error": "This sort of defect wasn't checked systematically, but donors' levels deeper than 0.1 eV were 0.4 eV from measured ones on average, and anion vacancies' 0.6 eV; formation energies were 0.5 eV off for Schottky and Frenkel pairs, nearly all in halides, and a like calculation of neutral oxygen vacancies was 0.8 eV off."}}, "run_times": {"this_property": ["Our DFT code, r²SCAN single point (23 atoms, 36 k-points): 17 s on 4 vCPUs (AMD EPYC).", "Our DFT code, HSE06 single point with band energies (23 atoms, 36 k-points, bands at 2 k-points): 90 s on 16 vCPUs (AMD EPYC).", "Our DFT code, r²SCAN single point with band energies (23 atoms, 72 k-points, bands at 4 k-points): 17 s on 4 vCPUs (AMD EPYC).", "Our DFT code, r²SCAN DFPT Γ-point phonons, permittivity and Born charges with their ground state (23 atoms, 36 k-points, further k-points of its own for the field's response): 61 s on 16 vCPUs (AMD EPYC).", "pydefect, finite-size charge corrections, 16 runs: 2 to 3 s each on 4 vCPUs (Intel Xeon), summing to 33 s.", "Its runs, timed or not, include those on the perfect crystal, and any on an element, but not those behind its hull of competing phases."]}}